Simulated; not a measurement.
{"formula": "C14H8N2", "space_group": "P2_1/c", "property": "effective masses", "method": {"name": "r²SCAN+rVV10 without spin–orbit coupling or phonons, as the bare bands' conductivity masses, averaged over each edge's carriers at 300 K", "program": "The DFT code and BoltzTraP2 26.3.1"}, "notes": ["A carrier's mass is the harmonic mean over directions.", "The distance to the next band is the least at one k-point, among the states within 0.1 eV of the edge.", "A density-of-states mass gives the effective density of states at 300 K, and can lie under the conductivity mass where a band isn't parabolic.", "Coordinates of k are in the reciprocal axes of the conventional cell.", "The remaining notes are on the crystal's structure and ground state.", "In a crystal of molecules, the gap in r²SCAN+rVV10 was typically 35 to 45% narrower than by G₀W₀ in our tests."], "structure": {"cell": {"a": 3.688, "b": 7.965, "c": 15.222, "beta": 93.38}, "sites": [["C", "4e", 0.0411, 0.0421, 0.0401], ["C", "4e", 0.047, 0.7139, 0.4514], ["C", "4e", 0.0417, 0.2108, 0.6302], ["C", "4e", 0.212, 0.5447, 0.6121], ["C", "4e", 0.2188, 0.7008, 0.0252], ["C", "4e", 0.289, 0.047, 0.1894], ["C", "4e", 0.2987, 0.7183, 0.6027], ["H", "4e", 0.0235, 0.5791, 0.8597], ["H", "4e", 0.2841, 0.5689, 0.0183], ["H", "4e", 0.4276, 0.5154, 0.7454], ["H", "4e", 0.4335, 0.7187, 0.1588], ["N", "4e", 0.2054, 0.2088, 0.1984]], "relaxed_in": "r²SCAN+rVV10", "starting_structure": "a measured one from the Crystallography Open Database"}, "values": {"electron_mass_mₑ": 3.4, "electron_masses_by_direction_mₑ": {"at 4° from a": 2.1, "at 4° from the normal to the ab plane": 3.2, "along b": 10}, "electron_density_of_states_mass_mₑ": 4.5, "effective_density_of_conduction_states_at_300_K_per_cm3": 2.4e+20, "conduction_bottom_at": "zone-boundary point k = (0.5, 0, 0)", "distance_to_the_next_conduction_band_eV": 0.0, "hole_mass_mₑ": 5.8, "hole_masses_by_direction_mₑ": {"along b": 4.5, "along c": 6.2, "normal to the bc plane": 7.5}, "hole_density_of_states_mass_mₑ": 4.9, "effective_density_of_valence_states_at_300_K_per_cm3": 2.7e+20, "valence_top_at": "Γ", "distance_to_the_next_valence_band_eV": 0.0}, "ground_state": {"method": "r²SCAN+rVV10", "program": "dft", "energy_above_hull_meV_per_atom": 190, "magnetic_order": "none"}, "notes_on_the_results": {"notes": ["The remaining notes are on the crystal's structure and ground state.", "Its volume ends 5% smaller than in the measured structure from which it began. The calculation leaves out thermal and zero-point expansion."], "on_the_method": {"known_error": "We have no test on crystals of molecules or on bands as narrow as its electrons' and holes', whose masses depend strongly on the functional, and whose real carriers often hop as small polarons."}}, "run_times": {"this_property": ["r²SCAN+rVV10 single point with band energies, 6 runs (48 atoms, 20 k-points): from 8 s (bands at 19 k-points) to 29 s (bands at 320 k-points) on 16 vCPUs (AMD EPYC), summing to 1.8 min.", "BoltzTraP2, band interpolation and Boltzmann transport (48 atoms, 5 bands, 410 irreducible k-points): 11 s on 4 vCPUs (Intel Xeon).", "Together these used 30 vCPU-minutes."]}}